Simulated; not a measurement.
{"formula": "Mg8RuCu2", "space_group": "Immm", "property": "optical response and colour of a metal", "method": {"name": "r²SCAN", "program": "dft", "known_error": "In our tests on 21 metals, its reflectance near 633 nm missed the measured one by 4 percentage points in the median, but by 19 to 28 in copper, TiN and AuAl₂, and in an earlier test by 38 in VN."}, "notes": ["The spectrum is that of independent particles, without local fields or spin–orbit coupling. The free electrons' damping isn't calculated, but taken as 0.1 eV. The transitions between bands are smeared by 0.1 eV, and their lifetimes, which would smooth peaks and dips, are left out.", "A reflectance is a flat surface's at normal incidence, and the colour is that of its mirror reflection in daylight. They and ε are means over polarisations. The film is free-standing and has that mean ε, and the sunlight is AM1.5G. The sphere is far smaller than the wavelength, and a value for a range is a mean over photon energy. The dip is the lowest clear local minimum from 390 to 750 nm, and its place is only rough.", "The lowest plasmon is taken as the first energy at which ε₁ rises through zero with an ε₂ under 2, or under 5 if that zero is sharp. The strongest peak of energy loss can lie far higher. Over 8 eV ε₁ often grazes zero, so the plasmon can be many eV wide, and another zero could have counted. Its energy hasn't been tested against measurement."], "caution": "The crystal's structure or ground state is in some doubt; see the notes after the results.", "structure": {"cell": {"a": 4.408, "b": 7.427, "c": 12.12}, "sites": [["Mg", "4g", 0, 0.3065, 0], ["Mg", "4i", 0, 0, 0.1393], ["Mg", "8l", 0, 0.2196, 0.3463], ["Ru", "2b", 0, 0.5, 0.5], ["Cu", "4j", 0.5, 0, 0.2983]], "relaxed_in": "r²SCAN", "starting_structure": "a calculated one from the Alexandria database"}, "values": {"unscreened_plasma_energy_of_free_electrons_eV": 4.46, "least_unscreened_plasma_energy_over_polarisations_eV": 3.03, "polarisation_of_plasmon_and_onset": "along a", "lowest_plasmon_eV": 12.25, "interband_onset_eV": null, "reflectance_percent": {"450 nm": 67, "550 nm": 65, "633 nm": 65, "650 nm": 65}, "permittivity_at_633_nm": {"ε1": -9.1, "ε2": 24}, "dip_in_reflectance": {"wavelength_nm": 520, "reflectance_percent": 64}, "interband_ε2": {"0.5 eV": 67, "0.75 eV": 54, "1 eV": 46, "1.25 eV": 34, "1.5 eV": 26, "2 eV": 23, "3 eV": 9.6, "5 eV": 3.3}, "plasmonic_quality_−ε1/ε2_at_633_nm": 0.39, "colour_CIELAB": {"L*": 84, "a*": 1, "b*": -2, "C*": 2}, "sunlight_absorbed_by_an_opaque_piece_percent": 32, "daylight_through_a_10_nm_film_percent": 20, "width_of_hyperbolic_range_eV": 0.0, "absorption_of_a_small_sphere_in_water_um2_per_um3": {"400 to 700 nm": 15, "700 to 1350 nm": 4.3}, "mean_interband_ε2_from_800_to_2500_nm": 44}, "ground_state": {"method": "r²SCAN", "program": "dft", "energy_above_hull_meV_per_atom": 71, "magnetic_order": "none"}, "notes_on_the_results": {"notes": ["The free electrons' plasma energy is 4.46 eV (5.3 along a, 4.8 along b and 3.0 along c). The plasmon is given for light polarised along a, where the crystal conducts best. With the transitions between bands, the lowest plasmon lies at 12.25 eV, where that polarisation's ε₁ rises through zero and ε₂, with the free electrons' part, is 0.50.", "For light polarised along a, the ε₂ of the transitions between bands is already over 1 at 0.3 eV, the lowest energy that is looked at, so no onset is given. A clear window, in which it stays under 1 just above the plasmon, is looked for only where the plasmon lies under 5 eV.", "The absorption of a small sphere of it in water has no strong, clear peak between 0.5 and 5 eV, but rises to 155 μm² per μm³ by 5 eV. The sphere's plasmon needs ε₁ near −3.5 and a small ε₂.", "From 0.38 eV to 1.00 eV, ε₁ is negative for one polarisation and positive for another. But to count as hyperbolic it has to be larger in size than ε₂ in both, and no such range is 0.05 eV wide. Within that stretch it comes nearest at 0.51 eV, where ε is −85 + 90i along a, −65 + 78i along b and 15 + 76i along c.", "The remaining notes are on the crystal's structure and ground state.", "The crystal's relaxation moved far from the starting structure.", "The crystal's relaxation began in space group C2/m with 11 atoms in the primitive cell, and ended within 0.03 Å of the higher symmetry of space group Immm."]}, "run_times": {"this_property": ["r²SCAN single point with independent-particle optics (11 atoms, 288 k-points, 144-point k-mesh for the optics, 133 bands, k·p interpolation between the k-points): 74 s on 16 vCPUs (Intel Xeon)."]}}